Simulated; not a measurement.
{"formula": "LaNiCuGa5", "space_group": "Imm2", "property": "relaxed structure and formation energy", "method": {"name": "r²SCAN", "program": "dft", "known_error": "On alloys and other crystals with few anions or none in our tests, it missed measured formation enthalpies by 0.05 eV per atom and volumes by 1.5% on average. Its competing phases and elements may have used any of our builds. Put on one zero, their energies agreed within 0.13 meV per atom in nine of ten, but about one magnetic run in fifty ended in another state."}, "notes": ["A learned potential took the relaxation's first steps, and DFT finished it. No distortion of lower symmetry was looked for, except any that an order of spins or orbitals brings, so the crystal may be unstable against one.", "The hull is built from a list of measured and predicted phases of these elements, in the same method. Most of those were relaxed by a learned potential and then loosely by DFT, which in a few left the potential's cell as it was.", "In our tests the cohesive energies of 22 transition metals missed by 0.4 eV per atom on average, and a compound carries its elements' errors in proportion.", "The states at the Fermi level are averaged over about 0.1 eV.", "A label such as Ga1 counts that element's sites, in the structure's order.", "The formation energy is relative to double hcp La, ferromagnetic fcc Ni, fcc Cu and α-Ga.", "Our list of phases has no other structure of this formula, so none was compared."], "values": {"formation_energy_eV_per_atom": -0.47, "energy_above_hull_meV_per_atom": 52, "cohesive_energy_eV_per_atom": 3.8, "band_gap_eV": 0.0, "states_at_fermi_level_per_eV_per_atom": 0.38, "unenhanced_sommerfeld_coefficient_mJ_per_K2_per_mol_of_atoms": 0.89, "density_g_per_cm3": 7.41, "volume_Å3_per_atom": 17.09, "magnetic_order": "none", "dimensions_of_bonding": 3, "is_polar": true, "nearest_neighbours_Å": {"Ni–Ga": 2.29, "Cu–Ga": 2.34, "La–Cu": 3.22}, "neighbours": {"La": "2 Cu at 3.22 Å, 2 Ni at 3.28 Å and 14 Ga at 3.28 to 3.64 Å", "Ni": "7 Ga (1 at 2.29, 2 at 2.39 and 4 at 2.52 Å) and 2 La at 3.28 Å", "Cu": "7 Ga (1 at 2.34, 2 at 2.41 and 4 at 2.59 Å) and 2 La at 3.22 Å", "Ga1": "1 Ni at 2.29 Å, 1 Cu at 2.34 Å (Ni–Ga–Cu 180°), 8 Ga (4 at 2.83 and 4 at 2.85 Å) and 2 La at 3.48 Å", "Ga2": "1 Cu at 2.41 Å, 2 Ni at 2.52 Å, 6 Ga at 2.59 to 2.98 Å and 3 La (2 at 3.33 and 1 at 3.60 Å)", "Ga3": "1 Ni at 2.39 Å, 2 Cu at 2.59 Å, 6 Ga at 2.72 to 2.98 Å and 3 La (2 at 3.28 and 1 at 3.64 Å)"}, "lowest_mixture_of_other_formulas": [{"formula": "LaCuGa3", "space_group": "I4mm", "share_of_atoms": 0.521, "formation_energy_eV_per_atom": -0.608}, {"formula": "Ni2Ga3", "space_group": "P-3m1", "share_of_atoms": 0.312, "formation_energy_eV_per_atom": -0.426, "structure_is_from": "the Materials Project"}, {"formula": "LaCuGa6", "space_group": "P4/mmm", "share_of_atoms": 0.167, "formation_energy_eV_per_atom": -0.433, "structure_is_from": "Alexandria"}], "energy_above_that_mixture_meV_per_atom": 52}, "structure": {"cell": {"a": 4.042, "b": 6.961, "c": 9.719}, "sites": [["La", "2a", 0, 0, 0], ["Ni", "2b", 0, 0.5, 0.2345], ["Cu", "2b", 0, 0.5, 0.7582], ["Ga", "2b", 0, 0.5, -0.0008], ["Ga", "4d", 0, 0.1862, 0.6543], ["Ga", "4d", 0, 0.1954, 0.3475]], "relaxed_in": "r²SCAN", "before_relaxation": {"source": "a calculated one from the Open Quantum Materials Database", "space_group": "Imm2", "cell": {"a": 4.059, "b": 7.07, "c": 9.777}, "sites": [["La", "2a", 0, 0, 0], ["Ni", "2b", 0, 0.5, 0.2393], ["Cu", "2b", 0, 0.5, 0.7554], ["Ga", "2b", 0, 0.5, 0.0003], ["Ga", "4d", 0, 0.1872, 0.6548], ["Ga", "4d", 0, 0.1955, 0.3489]]}}, "notes_on_the_results": {"notes": ["No lower state came from starting with parallel or opposed spins."]}, "run_times": {"relaxation_and_ground_state": ["The learned potential PET-OMat, first guess at the structure, which DFT may not use (8 atoms): 12 s on 4 vCPUs (AMD EPYC).", "r²SCAN single point, 8 runs (8 atoms): from 12 s (300 k-points, light settings) to 38 s (720 k-points) on 4 vCPUs (AMD EPYC), summing to 2.8 min.", "r²SCAN single point, 4 runs (16 atoms, spin-polarised, light settings): from 17 s (144 k-points) to 31 s (150 k-points) on 16 vCPUs (AMD EPYC), summing to 95 s.", "r²SCAN relaxation, 2 runs (8 atoms): 12 s (288 k-points, 5 steps) and 14 s (720 k-points, 3 steps) on 16 vCPUs (AMD EPYC).", "r²SCAN single point with band energies (8 atoms, 320 k-points, bands at 244 k-points): 12 s on 16 vCPUs (AMD EPYC).", "Together these used 47 vCPU-minutes."]}}